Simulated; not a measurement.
{"material": "Ni₅Ga₃ on c-BN(001)", "family": "contacts to nitride semiconductors", "design": {"semiconductor": "c-BN", "face": "(001)", "contact": "Ni5Ga3"}, "name": "Ni₅Ga₃ on c-BN(001)", "semiconductor": "c-BN", "semiconductor_face": "(001)", "contact": "Ni5Ga3", "contact_structure": "relaxed from COD 1523251", "contact_space_group": "Cmmm", "spin": "none, so any magnetic order is left out", "terminating_element": null, "segregated_element": null, "method": "Periodic cells of alternating semiconductor and contact, each with two interfaces and its own orientation of the contact, which takes the strain. The learned potential PET-MAD chose each cell's endings and arrangement. Our DFT code then relaxed all but the semiconductor's middle in r²SCAN (PAW, 480 eV). A barrier joins r²SCAN's Fermi level to the bulk's HSE06 band edges through the electrostatic potential in that middle, with spin–orbit coupling in the valence edge. It and the interface energy are means of the cell's two interfaces. The interface energy is against the bulk semiconductor and the strained contact, whose strain energy is the learned potential's, at the chemical potentials given, which are in the middle of any range that is left free, and against the pure element for any added atoms. That with no reservoir has each cell at the potentials that favour it least, of those that the two crystals allow. A relaxation has settled once its forces are under 0.12 eV/Å and the next step promises under 0.03 eV, or once they are under 0.35 eV/Å and two steps have gained under 0.03 eV.", "check_against_measurements": {"summary": "This method failed its comparison with measurements on such contacts. Against published electron barriers of 13 contacts on GaN and AlN, it was 1.16 eV off (root mean square), though studies of n-type and p-type layers differ by more than that among themselves. Within one study, the difference between two contacts was 1.00 eV off, which is worse than the 0.42 eV of predicting none. AlGaN₂, BN, most compounds and interface energies are unchecked. That comparison came before the search was made to favour stoichiometric faces, and a rerun of most of its cases was still worse than predicting none. The calculated gaps of GaN and AlN are 3.15 and 5.61 eV, against a measured 3.43 (Liu et al., MRS Proceedings) and 6.02 (Physical Review B 82, 075208, 2010). So these values are this method's, and aren't known to be a real contact's.", "properties": {}}, "notes": ["every interface is clean and at 0 K; the search lets the outer 3 to 4 Å of each crystal mix, which for a reactive metal can take up most or all of the contact, as that may be only 11 Å thick", "the search is short and can miss the lowest arrangement, and the barriers have no image lowering or band bending", "the k-mesh is shifted to leave out the zone's centre, so states at a band's very edge aren't sampled; a negative barrier means that the Fermi level lies in the band, and its size is rough", "VASP supplied the band edges' small steps from the k-mesh to the true extrema, and the spin–orbit shift", "in choosing the cells, any more or less N than a stoichiometric face has was priced at whichever end of the semiconductor's range of chemical potentials favours it least"], "caution": "Some of these results are doubtful; see the notes after them.", "electron_barrier_eV": 3.07, "hole_barrier_eV": 2.71, "hse06_band_gap_eV": 5.78, "interface_energy_J_per_m2": 4.63, "interface_energy_with_no_reservoir_J_per_m2": 5.03, "values_are": "means over the cells", "cells_without_a_result": 0, "barrier_standard_error_eV": 0.7, "barrier_standard_error_is": "from the difference between a cell's two interfaces", "chemical_potentials_against_the_elements_eV": {"B": -1.32, "N": -1.32, "Ni": -0.29, "Ga": -0.48}, "cells": [{"contact_face": "(100)", "contact_strains_percent": [-2.3, -2.9], "area_angstrom2": 52.2, "formula": "B72Ga30N73Ni42", "electron_barrier_eV": 2.92, "hole_barrier_eV": 2.86, "interface_energy_J_per_m2": 4.49, "rough_electron_barriers_at_the_semiconductors_upper_and_lower_faces_from_the_field_in_its_middle_eV": [2.7, 3.14], "k_mesh": [4, 4, 1], "largest_force_eV_per_angstrom": 0.229, "relaxation_settled": false, "thickest_mixed_layer_angstrom": 0.0, "contact_atoms": 72, "contact_atoms_over_3.6_angstrom_from_the_semiconductors": 45, "structure_from_the_learned_potential": {"lattice_angstrom": [[5.11, 5.11, 0.0], [-5.11, 5.11, 0.0], [-0.027, -0.088, 33.043]], "species": ["Ni", "Ni", "Ni", "Ni", "Ni", "Ni", "Ni", "Ni", "Ga", "Ga", "Ga", "Ga", "Ga", "Ni", "Ga", "Ni", "N", "N", "N", "N", "N", "B", "B", "B", "B", "B", "B", "B", "B", "N", "N", "N", "N", "N", "N", "N", "N", "B", "B", "B", "B", "B", "B", "B", "B", "N", "N", "N", "N", "N", "N", "N", "N", "B", "B", "B", "B", "B", "B", "B", "B", "N", "N", "N", "N", "N", "N", "N", "N", "B", "B", "B", "B", "B", "B", "B", "B", "N", "N", "N", "N", "N", "N", "N", "N", "B", "B", "B", "B", "B", "B", "B", "B", "N", "N", "N", "N", "N", "N", "N", "N", "B", "B", "B", "B", "B", "B", "B", "B", "N", "N", "N", "N", "N", "N", "N", "N", "B", "B", "B", "B", "B", "B", "B", "B", "N", "N", "N", "N", "N", "N", "N", "N", "B", "B", "B", "B", "B", "B", "B", "B", "N", "N", "N", "N", "N", "N", "N", "N", "B", "B", "B", "B", "B", "B", "B", "B", "N", "N", "N", "N", "Ni", "Ni", "Ga", "Ga", "Ga", "Ga", "Ga", "Ga", "Ni", "Ni", "Ni", "Ni", "Ni", "Ni", "Ni", "Ni", "Ga", "Ga", "Ga", "Ga", "Ga", "Ga", "Ni", "Ni", "Ni", "Ni", "Ni", "Ni", "Ni", "Ni", "Ni", "Ni", "Ga", "Ga", "Ga", "Ga", "Ga", "Ga", "Ni", "Ni", "Ni", "Ni", "Ni", "Ni", "Ni", "Ni", "Ni", "Ni", "Ga", "Ga", "Ga", "Ga", "Ga", "Ga", "Ni", "Ni"], "cartesian_positions_angstrom": [[2.525, 5.071, -11.489], [-0.003, 2.527, -11.418], [5.104, 5.097, -11.346], [-0.004, 5.058, -11.339], [-2.55, 2.551, -11.315], [2.505, 2.51, -11.262], [-2.592, 5.07, -11.257], [-0.011, 7.654, -11.106], [3.698, 3.984, -9.707], [-1.302, 6.323, -9.704], [1.412, 6.244, -9.697], [-1.173, 3.699, -9.604], [1.306, 8.859, -9.598], [-1.303, 1.36, -9.59], [1.11, 1.297, -9.597], [1.254, 3.802, -9.523], [-3.842, 5.007, -8.121], [3.831, 5.116, -8.125], [-1.286, 5.137, -8.119], [1.267, 5.171, -8.102], [1.32, 2.579, -8.05], [-2.566, 5.09, -7.302], [-0.008, 10.186, -7.304], [2.559, 5.129, -7.297], [-0.004, 5.136, -7.295], [0.241, 2.546, -7.068], [2.323, 2.561, -7.029], [2.152, 7.666, -6.987], [0.439, 7.665, -6.935], [-0.024, 3.825, -6.339], [-2.543, 6.386, -6.327], [-0.006, 1.269, -6.334], [2.574, 3.832, -6.319], [-2.545, 3.834, -6.318], [-0.008, 6.394, -6.311], [2.567, 6.392, -6.316], [-0.022, 8.927, -6.308], [-1.274, 1.283, -5.413], [-1.283, 3.82, -5.414], [-1.275, 6.39, -5.405], [-1.279, 8.938, -5.402], [1.276, 3.837, -5.378], [-3.831, 6.375, -5.38], [-3.832, 3.85, -5.372], [1.291, 6.369, -5.366], [-1.276, 5.102, -4.517], [3.836, 5.108, -4.513], [-1.281, 7.664, -4.507], [-1.277, 2.555, -4.509], [-3.833, 5.113, -4.502], [1.281, 5.104, -4.5], [1.272, 2.546, -4.505], [1.285, 7.666, -4.492], [5.106, 5.112, -3.6], [-0.004, 2.554, -3.603], [-2.548, 2.555, -3.596], [-2.548, 5.112, -3.602], [2.555, 2.556, -3.602], [2.565, 5.109, -3.599], [-0.002, 5.109, -3.602], [-0.0, 7.666, -3.6], [0.0, 1.278, -2.71], [0.0, 3.832, -2.71], [-2.555, 3.832, -2.71], [-2.555, 6.387, -2.71], [2.555, 3.832, -2.71], [2.555, 6.387, -2.71], [0.0, 6.387, -2.71], [0.0, 8.942, -2.71], [-3.832, 3.832, -1.807], [1.278, 1.278, -1.807], [3.832, 6.387, -1.807], [-1.278, 3.832, -1.807], [-1.278, 6.387, -1.807], [3.832, 3.832, -1.807], [1.278, 3.832, -1.807], [1.278, 6.387, -1.807], [-3.832, 5.11, -0.903], [1.278, 2.555, -0.903], [-1.278, 2.555, -0.903], [-1.278, 5.11, -0.903], [-1.278, 7.665, -0.903], [3.832, 5.11, -0.903], [1.278, 5.11, -0.903], [1.278, 7.665, -0.903], [-2.555, 2.555, 0.0], [-2.555, 5.11, 0.0], [5.11, 5.11, 0.0], [0.0, 2.555, 0.0], [0.0, 5.11, 0.0], [0.0, 7.665, 0.0], [2.555, 2.555, 0.0], [2.555, 5.11, 0.0], [-2.555, 3.832, 0.903], [-2.555, 6.387, 0.903], [0.0, 1.278, 0.903], [0.0, 3.832, 0.903], [0.0, 6.387, 0.903], [0.0, 8.942, 0.903], [2.555, 3.832, 0.903], [2.555, 6.387, 0.903], [3.832, 6.387, 1.807], [-1.278, 3.832, 1.807], [-3.832, 3.832, 1.807], [1.278, 1.278, 1.807], [1.278, 3.832, 1.807], [1.278, 6.387, 1.807], [-1.278, 6.387, 1.807], [3.832, 3.832, 1.807], [-1.278, 2.555, 2.71], [-1.278, 5.11, 2.71], [-3.832, 5.11, 2.71], [1.278, 2.555, 2.71], [1.278, 5.11, 2.71], [1.278, 7.665, 2.71], [-1.278, 7.665, 2.71], [3.832, 5.11, 2.71], [5.112, 5.114, 3.6], [-0.001, 2.547, 3.597], [2.554, 7.664, 3.601], [-2.554, 5.117, 3.601], [2.558, 2.557, 3.6], [2.554, 5.112, 3.599], [0.002, 5.111, 3.602], [0.002, 7.675, 3.598], [-2.559, 3.836, 4.504], [2.554, 3.831, 4.512], [2.547, 6.38, 4.512], [0.0, 1.272, 4.515], [-2.548, 6.398, 4.516], [-0.003, 3.824, 4.508], [-0.004, 6.401, 4.508], [0.006, 8.948, 4.523], [-1.298, 3.797, 5.369], [-1.259, 6.423, 5.386], [1.278, 1.3, 5.391], [-3.808, 3.862, 5.39], [3.827, 6.361, 5.393], [1.284, 3.804, 5.39], [1.26, 6.375, 5.384], [3.823, 3.86, 5.4], [-1.304, 2.549, 6.294], [3.822, 5.088, 6.326], [-1.272, 5.113, 6.32], [1.276, 2.55, 6.314], [1.263, 5.132, 6.328], [-3.806, 5.116, 6.332], [1.282, 7.644, 6.361], [-1.264, 7.681, 6.366], [0.001, 4.838, 7.068], [-2.54, 5.392, 7.072], [0.015, 7.95, 7.092], [2.578, 7.406, 7.14], [2.547, 5.145, 7.24], [-0.021, 2.52, 7.227], [-0.013, 0.034, 7.278], [2.524, 2.543, 7.281], [0.023, 3.823, 8.058], [-0.14, 1.288, 8.093], [0.07, 8.946, 8.116], [-2.502, 6.362, 8.117], [3.043, 6.458, 8.741], [1.837, 4.001, 8.798], [1.379, 8.732, 9.605], [1.023, 1.372, 9.654], [3.855, 3.99, 9.685], [-1.042, 3.522, 9.699], [-1.393, 6.308, 9.739], [1.149, 6.101, 9.87], [-2.633, 4.979, 11.201], [-0.072, 7.615, 11.249], [2.468, 2.499, 11.29], [2.563, 7.532, 11.328], [0.002, 10.125, 11.396], [-0.1, 4.933, 11.419], [2.539, 4.99, 11.469], [-0.027, 2.425, 11.545], [-1.195, 8.695, 13.115], [-3.718, 6.141, 13.111], [1.102, 6.413, 13.071], [-1.482, 3.85, 13.122], [1.244, 3.73, 13.108], [3.78, 6.264, 13.1], [-1.338, 6.289, 13.092], [1.242, 8.812, 13.112], [2.51, 5.002, 14.696], [-0.044, 2.439, 14.677], [-0.042, 5.003, 14.804], [2.508, 7.54, 14.833], [-2.6, 7.555, 14.831], [-0.044, 10.103, 14.815], [-0.041, 7.544, 14.959], [-2.6, 4.995, 14.971], [1.372, 6.127, 16.554], [-1.177, 3.579, 16.541], [3.648, 3.861, 16.547], [1.09, 1.303, 16.545], [-1.316, 6.27, 16.543], [1.229, 8.827, 16.546], [1.23, 3.72, 16.548], [3.791, 6.27, 16.548], [-0.046, 7.549, 18.124], [-2.597, 4.995, 18.12], [-2.593, 7.549, 18.26], [-0.048, 10.102, 18.274], [-0.043, 4.997, 18.28], [2.511, 7.548, 18.258], [2.514, 4.994, 18.421], [-0.048, 2.436, 18.402], [-1.182, 8.674, 20.005], [-3.736, 6.145, 19.964], [1.092, 6.427, 19.998], [-1.456, 3.849, 19.969], [1.236, 3.698, 19.979], [3.788, 6.28, 19.998], [-1.315, 6.281, 20.0], [1.23, 8.819, 19.977]]}, "structure_relaxed_in_r2scan": {"lattice_angstrom": [[5.11, 5.11, 0.0], [-5.11, 5.11, 0.0], [-0.007, -0.147, 32.965]], "species": ["Ni", "Ni", "Ni", "Ni", "Ni", "Ni", "Ni", "Ni", "Ga", "Ga", "Ga", "Ga", "Ga", "Ni", "Ga", "Ni", "N", "N", "N", "N", "N", "B", "B", "B", "B", "B", "B", "B", "B", "N", "N", "N", "N", "N", "N", "N", "N", "B", "B", "B", "B", "B", "B", "B", "B", "N", "N", "N", "N", "N", "N", "N", "N", "B", "B", "B", "B", "B", "B", "B", "B", "N", "N", "N", "N", "N", "N", "N", "N", "B", "B", "B", "B", "B", "B", "B", "B", "N", "N", "N", "N", "N", "N", "N", "N", "B", "B", "B", "B", "B", "B", "B", "B", "N", "N", "N", "N", "N", "N", "N", "N", "B", "B", "B", "B", "B", "B", "B", "B", "N", "N", "N", "N", "N", "N", "N", "N", "B", "B", "B", "B", "B", "B", "B", "B", "N", "N", "N", "N", "N", "N", "N", "N", "B", "B", "B", "B", "B", "B", "B", "B", "N", "N", "N", "N", "N", "N", "N", "N", "B", "B", "B", "B", "B", "B", "B", "B", "N", "N", "N", "N", "Ni", "Ni", "Ga", "Ga", "Ga", "Ga", "Ga", "Ga", "Ni", "Ni", "Ni", "Ni", "Ni", "Ni", "Ni", "Ni", "Ga", "Ga", "Ga", "Ga", "Ga", "Ga", "Ni", "Ni", "Ni", "Ni", "Ni", "Ni", "Ni", "Ni", "Ni", "Ni", "Ga", "Ga", "Ga", "Ga", "Ga", "Ga", "Ni", "Ni", "Ni", "Ni", "Ni", "Ni", "Ni", "Ni", "Ni", "Ni", "Ga", "Ga", "Ga", "Ga", "Ga", "Ga", "Ni", "Ni"], "cartesian_positions_angstrom": [[2.566, 5.162, -11.521], [0.019, 2.602, -11.365], [5.149, 5.182, -11.359], [0.036, 5.165, -11.349], [-2.5, 2.596, -11.251], [2.559, 2.613, -11.26], [-2.554, 5.178, -11.238], [0.034, 7.757, -11.063], [3.725, 4.182, -9.716], [-1.281, 6.481, -9.662], [1.463, 6.275, -9.69], [-1.105, 3.925, -9.625], [1.394, 8.889, -9.568], [-1.451, 1.876, -8.844], [1.082, 1.339, -9.588], [1.292, 3.858, -9.526], [-3.839, 5.039, -8.129], [3.822, 5.145, -8.066], [-1.276, 5.246, -8.12], [1.278, 5.183, -8.111], [1.327, 2.573, -8.091], [-2.559, 5.127, -7.302], [0.003, 10.199, -7.284], [2.546, 5.122, -7.265], [0.006, 5.159, -7.299], [0.031, 2.538, -7.254], [2.29, 2.566, -7.048], [2.293, 7.639, -7.166], [0.5, 7.666, -6.945], [-0.028, 3.835, -6.361], [-2.562, 6.405, -6.318], [-0.001, 1.271, -6.329], [2.561, 3.822, -6.312], [-2.546, 3.845, -6.337], [0.02, 6.412, -6.312], [2.551, 6.372, -6.287], [0.005, 8.919, -6.322], [-1.276, 1.284, -5.431], [-1.283, 3.835, -5.456], [-1.27, 6.402, -5.429], [-1.271, 8.923, -5.42], [1.24, 3.836, -5.419], [-3.862, 6.383, -5.404], [-3.797, 3.856, -5.401], [1.312, 6.361, -5.377], [-1.277, 5.116, -4.525], [3.834, 5.103, -4.524], [-1.277, 7.66, -4.513], [-1.275, 2.565, -4.518], [-3.833, 5.113, -4.506], [1.271, 5.097, -4.503], [1.268, 2.557, -4.513], [1.29, 7.666, -4.5], [5.101, 5.109, -3.613], [-0.007, 2.556, -3.616], [-2.546, 2.557, -3.611], [-2.549, 5.113, -3.614], [2.554, 2.556, -3.614], [2.562, 5.104, -3.612], [-0.008, 5.108, -3.612], [0.004, 7.667, -3.61], [0.0, 1.278, -2.71], [0.0, 3.832, -2.71], [-2.555, 3.832, -2.71], [-2.555, 6.387, -2.71], [2.555, 3.832, -2.71], [2.555, 6.387, -2.71], [0.0, 6.387, -2.71], [0.0, 8.942, -2.71], [-3.832, 3.832, -1.807], [1.278, 1.278, -1.807], [3.832, 6.387, -1.807], [-1.278, 3.832, -1.807], [-1.278, 6.387, -1.807], [3.832, 3.832, -1.807], [1.278, 3.832, -1.807], [1.278, 6.387, -1.807], [-3.832, 5.11, -0.903], [1.278, 2.555, -0.903], [-1.278, 2.555, -0.903], [-1.278, 5.11, -0.903], [-1.278, 7.665, -0.903], [3.832, 5.11, -0.903], [1.278, 5.11, -0.903], [1.278, 7.665, -0.903], [-2.555, 2.555, 0.0], [-2.555, 5.11, 0.0], [5.11, 5.11, 0.0], [0.0, 2.555, 0.0], [0.0, 5.11, 0.0], [0.0, 7.665, 0.0], [2.555, 2.555, 0.0], [2.555, 5.11, 0.0], [-2.555, 3.832, 0.903], [-2.555, 6.387, 0.903], [0.0, 1.278, 0.903], [0.0, 3.832, 0.903], [0.0, 6.387, 0.903], [0.0, 8.942, 0.903], [2.555, 3.832, 0.903], [2.555, 6.387, 0.903], [3.832, 6.387, 1.807], [-1.278, 3.832, 1.807], [-3.832, 3.832, 1.807], [1.278, 1.278, 1.807], [1.278, 3.832, 1.807], [1.278, 6.387, 1.807], [-1.278, 6.387, 1.807], [3.832, 3.832, 1.807], [-1.278, 2.555, 2.71], [-1.278, 5.11, 2.71], [-3.832, 5.11, 2.71], [1.278, 2.555, 2.71], [1.278, 5.11, 2.71], [1.278, 7.665, 2.71], [-1.278, 7.665, 2.71], [3.832, 5.11, 2.71], [5.112, 5.106, 3.612], [-0.003, 2.554, 3.61], [2.554, 7.662, 3.609], [-2.554, 5.114, 3.609], [2.556, 2.559, 3.61], [2.554, 5.103, 3.61], [-0.002, 5.105, 3.612], [0.002, 7.67, 3.612], [-2.558, 3.835, 4.512], [2.556, 3.828, 4.516], [2.553, 6.379, 4.508], [-0.005, 1.272, 4.512], [-2.55, 6.397, 4.513], [-0.002, 3.83, 4.517], [0.001, 6.393, 4.514], [0.006, 8.939, 4.525], [-1.291, 3.822, 5.404], [-1.266, 6.413, 5.412], [1.272, 1.306, 5.4], [-3.817, 3.843, 5.422], [3.829, 6.366, 5.413], [1.278, 3.822, 5.423], [1.276, 6.371, 5.407], [3.831, 3.833, 5.431], [-1.299, 2.558, 6.295], [3.822, 5.081, 6.324], [-1.28, 5.112, 6.328], [1.275, 2.553, 6.311], [1.277, 5.123, 6.322], [-3.82, 5.122, 6.319], [1.301, 7.644, 6.346], [-1.269, 7.672, 6.355], [0.008, 5.026, 7.199], [-2.554, 5.383, 7.064], [0.025, 7.759, 7.199], [2.584, 7.408, 7.142], [2.544, 5.12, 7.24], [-0.022, 2.537, 7.241], [-0.014, 0.017, 7.283], [2.519, 2.553, 7.268], [0.02, 3.832, 8.05], [-0.136, 1.287, 8.082], [0.092, 8.929, 8.102], [-2.545, 6.356, 8.1], [3.091, 6.504, 8.758], [1.839, 3.952, 8.83], [1.435, 8.752, 9.542], [1.068, 1.39, 9.579], [3.906, 3.995, 9.622], [-1.025, 3.572, 9.654], [-1.337, 6.354, 9.606], [1.049, 6.133, 9.462], [-2.557, 5.01, 11.102], [0.013, 7.599, 11.168], [2.521, 2.514, 11.212], [2.6, 7.528, 11.226], [0.066, 10.15, 11.322], [0.003, 5.012, 11.29], [2.54, 5.074, 11.275], [0.028, 2.461, 11.478], [-1.126, 8.725, 12.983], [-3.65, 6.159, 13.016], [1.151, 6.439, 12.989], [-1.409, 3.888, 12.995], [1.327, 3.781, 12.988], [3.826, 6.273, 12.988], [-1.281, 6.314, 13.01], [1.321, 8.833, 13.023], [2.577, 5.025, 14.608], [0.02, 2.472, 14.557], [0.022, 5.025, 14.726], [2.582, 7.564, 14.737], [-2.534, 7.589, 14.734], [0.019, 10.127, 14.722], [0.02, 7.575, 14.86], [-2.531, 5.022, 14.879], [1.444, 6.154, 16.463], [-1.108, 3.594, 16.452], [3.711, 3.888, 16.465], [1.152, 1.335, 16.445], [-1.253, 6.301, 16.454], [1.297, 8.851, 16.451], [1.298, 3.746, 16.461], [3.865, 6.29, 16.466], [0.023, 7.575, 18.046], [-2.531, 5.018, 18.037], [-2.533, 7.577, 18.177], [0.022, 10.123, 18.192], [0.023, 5.02, 18.191], [2.579, 7.57, 18.173], [2.575, 5.019, 18.35], [0.016, 2.46, 18.323], [-1.11, 8.691, 19.93], [-3.662, 6.17, 19.888], [1.151, 6.466, 19.928], [-1.406, 3.876, 19.914], [1.282, 3.709, 19.917], [3.861, 6.318, 19.921], [-1.244, 6.307, 19.904], [1.302, 8.845, 19.901]]}}, {"contact_face": "(110)", "contact_strains_percent": [3.6, 2.2], "area_angstrom2": 39.2, "formula": "B51Ga17N51Ni24", "electron_barrier_eV": 3.22, "hole_barrier_eV": 2.56, "interface_energy_J_per_m2": 4.76, "rough_electron_barriers_at_the_semiconductors_upper_and_lower_faces_from_the_field_in_its_middle_eV": [1.84, 4.61], "k_mesh": [6, 4, 1], "largest_force_eV_per_angstrom": 0.345, "relaxation_settled": true, "thickest_mixed_layer_angstrom": 0.0, "contact_atoms": 41, "contact_atoms_over_3.6_angstrom_from_the_semiconductors": 24, "structure_from_the_learned_potential": {"lattice_angstrom": [[5.11, 0.0, 0.0], [0.0, 7.665, 0.0], [-2.279, -0.361, 28.515]], "species": ["Ga", "Ga", "Ni", "Ni", "Ga", "Ni", "Ga", "Ni", "Ni", "Ni", "Ga", "Ga", "B", "B", "B", "N", "N", "N", "N", "N", "N", "B", "B", "B", "B", "B", "B", "N", "N", "N", "N", "N", "N", "B", "B", "B", "B", "B", "B", "N", "N", "N", "N", "N", "N", "B", "B", "B", "B", "B", "B", "N", "N", "N", "N", "N", "N", "B", "B", "B", "B", "B", "B", "N", "N", "N", "N", "N", "N", "B", "B", "B", "B", "B", "B", "N", "N", "N", "N", "N", "N", "B", "B", "B", "B", "B", "B", "N", "N", "N", "N", "N", "N", "B", "B", "B", "B", "B", "B", "N", "N", "N", "N", "N", "N", "B", "B", "B", "B", "B", "B", "N", "N", "N", "Ni", "Ga", "Ni", "Ga", "Ga", "Ni", "Ni", "Ga", "Ga", "Ni", "Ni", "Ni", "Ni", "Ga", "Ga", "Ni", "Ni", "Ga", "Ga", "Ni", "Ni", "Ni", "Ni", "Ga", "Ga", "Ni", "Ni", "Ni", "Ni"], "cartesian_positions_angstrom": [[0.447, 4.417, -10.613], [0.445, 0.677, -10.598], [2.861, 0.663, -10.139], [2.866, 4.429, -10.147], [3.918, 6.379, -9.474], [1.271, 6.375, -9.26], [3.853, 2.545, -9.173], [1.42, 2.55, -8.851], [4.998, 4.496, -8.239], [5.003, 0.59, -8.235], [2.49, 0.103, -7.722], [2.494, 5.002, -7.722], [0.153, 6.37, -7.603], [0.236, 2.554, -7.116], [2.259, 2.553, -7.041], [5.097, 3.781, -6.33], [5.095, 1.33, -6.328], [2.579, 6.388, -6.319], [2.535, 3.76, -6.28], [2.534, 1.348, -6.279], [0.027, 6.392, -6.24], [3.833, 6.388, -5.461], [1.314, 6.389, -5.442], [3.836, 3.82, -5.438], [3.835, 1.289, -5.436], [1.246, 3.856, -5.412], [1.245, 1.256, -5.411], [3.834, 5.102, -4.521], [3.833, 0.008, -4.519], [1.282, 5.11, -4.509], [1.279, 0.002, -4.509], [3.83, 2.556, -4.5], [1.255, 2.556, -4.499], [2.558, 0.005, -3.616], [2.55, 2.555, -3.614], [2.561, 5.105, -3.615], [5.107, -0.001, -3.616], [5.1, 2.555, -3.604], [5.108, 5.111, -3.616], [2.555, 1.278, -2.71], [2.555, 3.832, -2.71], [2.555, 6.387, -2.71], [5.11, 1.278, -2.71], [5.11, 3.832, -2.71], [5.11, 6.387, -2.71], [3.832, 6.387, -1.807], [3.832, 1.278, -1.807], [3.832, 3.832, -1.807], [1.278, 6.387, -1.807], [1.278, 1.278, -1.807], [1.278, 3.832, -1.807], [3.832, 7.665, -0.903], [3.832, 2.555, -0.903], [3.832, 5.11, -0.903], [1.278, 7.665, -0.903], [1.278, 2.555, -0.903], [1.278, 5.11, -0.903], [0.0, 5.11, 0.0], [0.0, 0.0, 0.0], [0.0, 2.555, 0.0], [2.555, 5.11, 0.0], [2.555, 0.0, 0.0], [2.555, 2.555, 0.0], [0.0, 6.387, 0.903], [0.0, 1.278, 0.903], [0.0, 3.832, 0.903], [2.555, 6.387, 0.903], [2.555, 1.278, 0.903], [2.555, 3.832, 0.903], [1.278, 3.832, 1.807], [1.278, 6.387, 1.807], [1.278, 1.278, 1.807], [3.832, 3.832, 1.807], [3.832, 6.387, 1.807], [3.832, 1.278, 1.807], [1.278, 5.11, 2.71], [1.278, 7.665, 2.71], [1.278, 2.555, 2.71], [3.832, 5.11, 2.71], [3.832, 7.665, 2.71], [3.832, 2.555, 2.71], [2.555, 2.554, 3.6], [2.56, 5.109, 3.598], [2.556, -0.0, 3.595], [0.001, 2.558, 3.603], [-0.003, 5.109, 3.602], [0.0, -0.002, 3.596], [2.558, 1.274, 4.507], [2.557, 6.388, 4.508], [5.11, 1.278, 4.512], [2.558, 3.831, 4.514], [5.105, 3.835, 4.522], [5.105, 6.385, 4.514], [1.279, 1.244, 5.377], [1.275, 6.41, 5.376], [1.282, 3.832, 5.393], [3.837, 1.248, 5.395], [3.832, 6.415, 5.391], [3.827, 3.83, 5.415], [1.282, -0.002, 6.296], [1.29, 2.567, 6.298], [1.283, 5.094, 6.321], [3.829, 0.012, 6.333], [3.818, 5.096, 6.345], [3.84, 2.554, 6.363], [2.54, 2.279, 7.054], [2.536, 5.381, 7.082], [0.011, 5.215, 7.206], [0.016, 7.622, 7.203], [0.046, 2.428, 7.207], [2.539, -0.0, 7.291], [5.082, 6.419, 8.078], [2.42, 1.321, 8.102], [2.501, 6.353, 8.124], [0.565, 1.293, 8.853], [0.132, 3.74, 8.884], [1.16, 6.269, 9.533], [3.78, 6.111, 9.586], [3.505, 1.922, 9.655], [4.016, 4.044, 10.78], [4.414, 0.239, 10.927], [1.603, 4.093, 10.958], [1.709, 0.367, 11.041], [2.821, 6.043, 11.885], [0.306, 5.963, 11.989], [0.35, 2.23, 12.012], [2.901, 2.186, 12.068], [4.166, 4.123, 13.149], [4.103, 0.247, 13.207], [1.532, 4.087, 13.386], [1.456, 0.284, 13.421], [2.511, 6.018, 14.359], [2.458, 2.182, 14.489], [-0.01, 6.012, 14.468], [-0.091, 2.186, 14.482], [3.424, 4.107, 15.508], [3.406, 0.261, 15.536], [0.768, 4.085, 15.872], [0.757, 0.281, 15.887], [2.076, 6.012, 16.738], [1.991, 2.184, 16.903], [4.615, 6.015, 16.87], [4.565, 2.184, 16.977]]}, "structure_relaxed_in_r2scan": {"lattice_angstrom": [[5.11, 0.0, 0.0], [0.0, 7.665, 0.0], [-2.259, -0.35, 28.513]], "species": ["Ga", "Ga", "Ni", "Ni", "Ga", "Ni", "Ga", "Ni", "Ni", "Ni", "Ga", "Ga", "B", "B", "B", "N", "N", "N", "N", "N", "N", "B", "B", "B", "B", "B", "B", "N", "N", "N", "N", "N", "N", "B", "B", "B", "B", "B", "B", "N", "N", "N", "N", "N", "N", "B", "B", "B", "B", "B", "B", "N", "N", "N", "N", "N", "N", "B", "B", "B", "B", "B", "B", "N", "N", "N", "N", "N", "N", "B", "B", "B", "B", "B", "B", "N", "N", "N", "N", "N", "N", "B", "B", "B", "B", "B", "B", "N", "N", "N", "N", "N", "N", "B", "B", "B", "B", "B", "B", "N", "N", "N", "N", "N", "N", "B", "B", "B", "B", "B", "B", "N", "N", "N", "Ni", "Ga", "Ni", "Ga", "Ga", "Ni", "Ni", "Ga", "Ga", "Ni", "Ni", "Ni", "Ni", "Ga", "Ga", "Ni", "Ni", "Ga", "Ga", "Ni", "Ni", "Ni", "Ni", "Ga", "Ga", "Ni", "Ni", "Ni", "Ni"], "cartesian_positions_angstrom": [[0.454, 4.426, -10.616], [0.447, 0.675, -10.598], [2.866, 0.656, -10.161], [2.865, 4.445, -10.161], [3.928, 6.384, -9.484], [1.289, 6.38, -9.265], [3.838, 2.548, -9.212], [1.405, 2.551, -8.836], [4.962, 4.484, -8.265], [4.968, 0.611, -8.26], [2.48, 0.108, -7.725], [2.484, 5.002, -7.724], [0.156, 6.376, -7.62], [0.218, 2.553, -7.082], [2.278, 2.555, -7.032], [5.097, 3.783, -6.338], [5.096, 1.325, -6.336], [2.579, 6.388, -6.328], [2.54, 3.76, -6.283], [2.54, 1.351, -6.282], [0.035, 6.388, -6.256], [3.834, 6.387, -5.472], [1.319, 6.387, -5.446], [3.838, 3.82, -5.436], [3.839, 1.29, -5.435], [1.251, 3.855, -5.41], [1.25, 1.257, -5.409], [3.84, 5.104, -4.528], [3.834, 0.006, -4.528], [1.286, 5.109, -4.512], [1.278, 0.0, -4.514], [3.832, 2.556, -4.509], [1.256, 2.556, -4.491], [2.559, 0.002, -3.626], [2.556, 2.555, -3.617], [2.566, 5.108, -3.624], [5.104, -0.003, -3.625], [5.097, 2.555, -3.608], [5.109, 5.112, -3.626], [2.555, 1.278, -2.71], [2.555, 3.832, -2.71], [2.555, 6.387, -2.71], [5.11, 1.278, -2.71], [5.11, 3.832, -2.71], [5.11, 6.387, -2.71], [3.832, 6.387, -1.807], [3.832, 1.278, -1.807], [3.832, 3.832, -1.807], [1.278, 6.387, -1.807], [1.278, 1.278, -1.807], [1.278, 3.832, -1.807], [3.832, 7.665, -0.903], [3.832, 2.555, -0.903], [3.832, 5.11, -0.903], [1.278, 7.665, -0.903], [1.278, 2.555, -0.903], [1.278, 5.11, -0.903], [0.0, 5.11, 0.0], [0.0, 0.0, 0.0], [0.0, 2.555, 0.0], [2.555, 5.11, 0.0], [2.555, 0.0, 0.0], [2.555, 2.555, 0.0], [0.0, 6.387, 0.903], [0.0, 1.278, 0.903], [0.0, 3.832, 0.903], [2.555, 6.387, 0.903], [2.555, 1.278, 0.903], [2.555, 3.832, 0.903], [1.278, 3.832, 1.807], [1.278, 6.387, 1.807], [1.278, 1.278, 1.807], [3.832, 3.832, 1.807], [3.832, 6.387, 1.807], [3.832, 1.278, 1.807], [1.278, 5.11, 2.71], [1.278, 7.665, 2.71], [1.278, 2.555, 2.71], [3.832, 5.11, 2.71], [3.832, 7.665, 2.71], [3.832, 2.555, 2.71], [2.557, 2.554, 3.603], [2.558, 5.105, 3.608], [2.557, -0.001, 3.603], [-0.002, 2.556, 3.607], [-0.003, 5.11, 3.61], [-0.002, -0.003, 3.6], [2.559, 1.279, 4.511], [2.556, 6.387, 4.509], [5.105, 1.276, 4.51], [2.561, 3.823, 4.522], [5.103, 3.831, 4.52], [5.107, 6.388, 4.52], [1.274, 1.248, 5.384], [1.277, 6.418, 5.396], [1.278, 3.837, 5.4], [3.835, 1.246, 5.41], [3.83, 6.418, 5.409], [3.83, 3.836, 5.429], [1.279, 0.008, 6.297], [1.283, 2.57, 6.305], [1.286, 5.094, 6.317], [3.823, 0.015, 6.338], [3.822, 5.099, 6.345], [3.839, 2.556, 6.368], [2.532, 2.28, 7.072], [2.538, 5.385, 7.09], [0.015, 5.195, 7.226], [0.009, 7.64, 7.23], [0.041, 2.441, 7.229], [2.532, 0.012, 7.314], [5.072, 6.413, 8.057], [2.419, 1.328, 8.116], [2.5, 6.366, 8.116], [0.546, 1.281, 8.848], [0.118, 3.747, 8.909], [1.117, 6.292, 9.531], [3.755, 6.1, 9.6], [3.511, 1.955, 9.66], [3.966, 4.06, 10.767], [4.358, 0.248, 10.929], [1.579, 4.11, 10.936], [1.674, 0.385, 11.037], [2.789, 6.064, 11.892], [0.292, 5.988, 11.968], [0.334, 2.238, 11.996], [2.866, 2.197, 12.07], [4.182, 4.136, 13.124], [4.11, 0.268, 13.205], [1.551, 4.108, 13.37], [1.464, 0.294, 13.424], [2.529, 6.03, 14.354], [2.464, 2.198, 14.476], [0.01, 6.021, 14.44], [-0.077, 2.206, 14.458], [3.425, 4.118, 15.488], [3.41, 0.277, 15.524], [0.766, 4.092, 15.867], [0.754, 0.302, 15.886], [2.049, 6.021, 16.712], [2.014, 2.201, 16.874], [4.602, 6.029, 16.848], [4.58, 2.199, 16.99]]}}], "notes_on_the_results": {"notes": ["the relaxation of cell 1 stopped before it had settled, so those values aren't a fully relaxed interface's", "the search could add or remove atoms at the chemical potentials given, as if from a reservoir, and the interface energy includes what that gained; had the two crystals been their only source, with pure elements left over, the same cells would give 5.03 J/m², or less if those elements reacted in turn"]}, "run_times": ["structure search with the learned potential PET-MAD, 2 runs (143 to 217 atoms): 955 to 1,871 s each on 16 vCPUs (AMD EPYC).", "r²SCAN relaxation in our DFT code, 2 runs (143 to 217 atoms): 169 to 734 s each on 16 vCPUs (AMD EPYC, Intel Xeon).", "r²SCAN single point in our DFT code (217 atoms): 1,178 s on 16 vCPUs (AMD EPYC).", "r²SCAN single point in our DFT code (143 atoms): 115 s on 16 vCPUs (AMD EPYC)."]}